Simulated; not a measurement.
{"property": "adsorption energy", "adsorbate": "SiCl4", "adsorbate_name": "silicon tetrachloride", "adsorbate_formula": "Cl4Si", "surface": "Mo(110), with half a layer of O in threefold hollows (2×1)", "series": ["Adsorption of the chlorosilanes on Mo(110), with half a layer of O in threefold hollows (2×1), changing the number of Cl", "Adsorption of the compounds SiX4 on Mo(110), with half a layer of O in threefold hollows (2×1), changing the ligands", "Adsorption of the compounds MCl4 on Mo(110), with half a layer of O in threefold hollows (2×1), changing the central atom M", "Adsorption of SiCl4 on metals with adsorbed O, changing the metal, with its usual cover of O", "Adsorption of SiCl4 on the metals, nitrides and oxides that meet in selective deposition, changing the surface"], "definition": "The energy of the slab with one adsorbate, less those of the relaxed clean slab and the free adsorbate, so that a negative one means binding. It has no zero-point, thermal or spin–orbit term.", "method": "Plane-wave PAW DFT, with a dipole correction and Gaussian smearing of 0.2 eV, extrapolated to none. r²SCAN+rVV10 relaxed the slabs at a cutoff of 570 eV with a Γ-centred 3×3 mesh. rev-vdW-DF2 and vdW-DF2 each relaxed the lowest structure and its references again, with no search of its own (so a looser form may be lower in it) and with the slab scaled to its own lattice, at 510 eV (570 for vdW-DF2). The free adsorbate is in a box, at Γ with 0.01 eV of smearing. The DFT code's cutoffs are the middle of a smooth edge, and its single points have its search for lower electronic states. The slab's runs have no spin.", "slab": "The slab was cut from the bulk crystal, with 4 atomic layers. The lowest 2 are held at the bulk's places. Its cell has 64 Mo and 8 O, and one adsorbate on one side, which is 0.89 per nm².", "search": "The learned potential PET-MAD with D3 and another learned potential proposed poses from 208 starts and 48 further moves. DFT took a few steps in 13 trials, and went on to relax 5. The search was for the whole molecule, and didn't look for its reactions, whose products may lie much lower. Starts were put in contact, so a barrier may lie between the gas and a structure here.", "known_errors": "This sort of face wasn't checked against measurements. On others r²SCAN+rVV10 mostly bound small adsorbates too strongly, with mean errors of 23% for atoms, radicals and CO on bare metals, 31% for other molecules there and 41% on bare conducting compounds. Against the RPA on its own structures, on Cu, Ru, Mo and TiN, r²SCAN+rVV10 bound molecules more strongly by 0.42 eV on average (44%, in 38 cases), and atoms and radicals by 0.45 eV (12%, in 17). rev-vdW-DF2 did so by 21% and 13%. In 70 random cases, two searches that were at least as thorough as this one differed by over 0.05 eV in five (by up to 1.2 eV, or about 50%), and in a sixth only one of them found a minimum with the molecule whole. So a lower structure is missed in a few per cent or more. In 25 cases, 1.3 to 2 times the area moved the energy by 0.02 eV on average (1%), and 0.19 at most. On ten metallic faces two more held layers moved CO's and O's energies by 0.06 eV on average (2%), and by 0.13 at most.", "notes": ["The pattern of O is borrowed from W(110)."], "adsorption_energy_eV": {"r²SCAN+rVV10": -0.55, "rev-vdW-DF2": -0.44, "vdW-DF2": -0.43}, "agreement": "The 3 functionals agree on the sign. They span 0.12 eV, or 22% of r²SCAN+rVV10's value.", "lower_product_from_another_start": {"about": "So in r²SCAN+rVV10 the whole adsorbate is at best metastable. The barrier to this wasn't calculated and may be high, and other products may lie lower.", "binding": "It is split into Cl3Si (bonded to the surface's O) and Cl (bonded to the surface's Mo). Within the adsorbate 1 Si–Cl bond opened.", "energy_from_the_same_zero_eV": {"r²SCAN+rVV10": -2.07, "rev-vdW-DF2": -1.75, "vdW-DF2": -1.47}}, "log10_of_the_desorption_rate_per_s": {"about": "Only an estimate, which takes the binding energy for the barrier. Its prefactor of 1e16 per second is assumed, and could be off by two or three powers of ten. Each 0.1 eV of error in the energy is about another, and r²SCAN+rVV10 mostly binds too strongly, so the true rate is probably higher, and may lie outside the range. A reaction may come first.", "150 °C": {"r²SCAN+rVV10": 9, "range_over_the_functionals": [9, 11]}, "300 °C": {"r²SCAN+rVV10": 11, "range_over_the_functionals": [11, 12]}}, "in_r²SCAN+rVV10": {"geometry": {"about": "A bond here is a distance within 0.4 Å of the sum of two covalent radii, or 0.3 Å with H.", "binding": "No atom of it is within bonding distance of the surface, and it has no ordinary hydrogen bond.", "pair_that_comes_nearest_to_a_bond_ang": {"adsorbate Cl to surface Mo": 3.45}, "height_of_its_lowest_Cl_over_the_outermost_O_ang": 2.14, "its_most_changed_bonds_free_and_adsorbed_ang": {"Si–Cl": [[2.022, 2.035], [2.022, 2.033], [2.022, 2.011], [2.022, 2.018]]}, "largest_move_in_the_slab_but_for_H_ang": {"O": 0.01}, "shortest_distance_to_its_periodic_images_ang": 7.59}, "parts_of_the_energy_eV": {"straining_the_slab": 0.0, "straining_the_adsorbate": 0.01, "joining_the_two_in_those_shapes": -0.56}, "rVV10's_term_within_the_whole_eV": -0.42, "bader_charges_e": {"net_on_the_adsorbate's_atoms": 0.0}, "dipole_of_the_free_adsorbate_debye": 0.0, "work_function_clean_and_covered_eV": [5.17, 4.8], "d_band_centre_of_the_clean_site_from_the_fermi_level_eV": {"Mo": -0.37}, "vibrations": {"about": "Harmonic and unscaled. The slab is fixed. Modes against the surface are rough, and those under 100 cm⁻¹ aren't listed.", "free_per_cm": [614, 611, 611, 416, 218, 218, 218, 145, 145], "adsorbed_per_cm": [621, 606, 576, 411, 218, 217, 213, 148, 145], "change_of_zero_point_energy_on_adsorption_eV": 0.01}, "other_relaxed_structures": [{"binding": "No atom of it is within bonding distance of the surface, and it has no ordinary hydrogen bond.", "energy_from_the_same_zero_eV": -0.51}], "structure": {"about": "In Å, from the slab's nearest atom, with z along the outward normal.", "cell_ang": [[10.891, 0.0, 0.0], [-3.63, 10.268, 0.0], [0.0, 0.0, 29.0]], "adsorbate": ["Si 2.31 3.21 3.11", "Cl 1.65 2.96 5.00", "Cl 4.21 3.87 3.12", "Cl 2.19 1.43 2.14", "Cl 1.10 4.55 2.17"], "nearest_atoms_of_the_slab": ["O 0.00 0.00 0.00", "O 4.55 2.58 0.00", "O 3.64 5.14 0.00", "Mo 3.12 1.73 -1.16", "Mo 2.22 4.31 -1.18", "O -0.91 2.57 0.00", "Mo -0.38 4.20 -1.11", "Mo 0.52 1.63 -1.12", "O -1.81 5.14 0.01", "Mo 1.31 6.88 -1.18"]}}, "as_the_other_functionals_relaxed_it": {"rev-vdW-DF2": {"lattice_longer_by_percent": 0.1, "distance_from_its_Cl_to_Mo_ang": 3.53}, "vdW-DF2": {"lattice_longer_by_percent": 2.7, "distance_from_its_Cl_to_Mo_ang": 3.81}}, "orbital_levels_from_the_vacuum_eV": {"about": "An empty level within 1.2 eV of the vacuum is left out.", "r²SCAN+rVV10": {"free_adsorbate": {"highest_filled": -8.47, "lowest_empty": -1.39}}}, "runs_below": "They are those on the slab with its adsorbate, and any that ran out of memory. The references' had like inputs, and are left out with their warnings. The first steps were stopped after six on purpose, which the DFT code can call a failure.", "run_times": ["relaxations with a learned potential, and not DFT (77 atoms): 14 s on one shared H100.", "search for poses with the learned potential PET-MAD-S 1.6.0 and D3 (77 atoms): 542 s on 16 vCPUs (AMD EPYC).", "r²SCAN+rVV10 first steps from several poses in the DFT code, 4 runs (77 atoms): 1,032 to 2,615 s each on 8 vCPUs (AMD EPYC).", "r²SCAN+rVV10 relaxation, 5 runs (77 atoms): 167 to 856 s each on 8 vCPUs (AMD EPYC).", "r²SCAN+rVV10 forces at displaced structures, for vibrations, in the DFT code (77 atoms): 4,563 s on 8 vCPUs (AMD EPYC).", "r²SCAN+rVV10 single point, 3 runs (77 atoms): 284 to 393 s each on 16 vCPUs (AMD EPYC, Intel Xeon).", "run in the DFT code that needed more memory, 3 runs: 263 to 433 s each on 8 vCPUs (AMD EPYC).", "rev-vdW-DF2 relaxation, 2 runs (77 atoms): 320 to 802 s each on 8 vCPUs (AMD EPYC, Intel Xeon).", "rev-vdW-DF2 single point, 2 runs (77 atoms): 69 to 70 s each on 16 vCPUs (AMD EPYC).", "vdW-DF2 relaxation, 2 runs (77 atoms): 306 to 414 s each on 16 vCPUs (AMD EPYC).", "vdW-DF2 single point, 2 runs (77 atoms): 94 to 109 s each on 16 vCPUs (AMD EPYC)."]}